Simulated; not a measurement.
{"formula": "LiNiPO4", "space_group": "Pnma", "property": "altermagnetism and spin splitting", "method": {"name": "r²SCAN+U (U = 2.4 eV on Ni)", "program": "dft", "known_error": "Its classing of a given order agreed with a second analysis for all 137 antiferromagnets in our tests, so it is as sure as the calculated order and structure."}, "notes": ["These values belong to the calculated collinear order, which may well not be the real one, and another order would have others.", "In the calculated order, spins are opposed in all of the Ni–Ni pairs at 3.78 Å and in none at 4.68 Å. The real crystal's pattern can be another.", "The remaining notes are on the crystal's structure and ground state.", "In our tests on oxides of divalent Mn or Ni, the gap in r²SCAN with a U was mostly too narrow, by up to 1.8 eV.", "r²SCAN+U can choose the wrong magnetic order, or give one to a crystal that really has none."], "structure": {"cell": {"a": 10.036, "b": 5.852, "c": 4.676}, "sites": [["Li", "4a", 0, 0, 0], ["Ni", "4c", 0.2253, 0.25, 0.4828], ["P", "4c", 0.4065, 0.25, 0.917], ["O", "4c", 0.0496, 0.25, 0.703], ["O", "4c", 0.4017, 0.25, 0.2424], ["O", "8d", 0.165, 0.5417, 0.2758]], "relaxed_in": "r²SCAN+U (U = 2.4 eV on Ni)", "starting_structure": "a measured one from the Crystallography Open Database"}, "values": {"is_altermagnet": false, "largest_spin_moment_within_a_sphere_μB": 1.73, "best_other_order_less_best_altermagnet_meV_per_magnetic_atom": -3.0}, "measured": ["Measured: ordered moment 2.2 μB (olivine, for Ni).", "Measured: ordered moment 2.2 μB (for Ni, give or take 0.2, at 5 K, by neutron diffraction, on a single crystal)."], "ground_state": {"method": "r²SCAN+U", "program": "dft", "energy_above_hull_meV_per_atom": 0, "magnetic_order": "antiferromagnetic"}, "notes_on_the_results": {"notes": ["It isn't an altermagnet, since an inversion takes one spin's atoms to the other's, which makes the two spins' bands the same at every k-point. Of the orders that were searched, the best altermagnet lies 3 meV per Ni higher. That compares the best order of each sort on the structure and k-points of the search's rougher runs, and so leaves out what each gains by relaxing."]}}